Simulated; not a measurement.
{"formula": "NiPd3Se6", "space_group": "R3", "property": "plasma frequency and Fermi velocity", "method": {"name": "r²SCAN", "program": "The DFT code and BoltzTraP2 26.3.1", "known_error": "In our tests on 28 metals, its plasma frequencies missed the measured ones by 13% in the median and were mostly too high, most of all in the magnets Fe and FeSn, at 1.7 and 2.6 times the measured."}, "notes": ["The sums over the Fermi surface are at 300 K, without spin–orbit coupling. The plasma frequency is Drude's, unscreened. All electrons are taken to have one mean free path λ, which isn't calculated. Correlations that make electrons heavier are left out.", "These are the figures of the magnetic order that is given, and can change much with that order.", "The remaining notes are on the crystal's structure and ground state.", "Without a U, r²SCAN can turn an insulating sulfide or selenide with moments into a metal, as r²SCAN did GaV₄S₈ in our tests, though most such metals had no gap in HSE06 either."], "caution": "Some of these results are doubtful; see the notes after them.", "structure": {"cell": {"a": 6.389, "c": 16.688}, "sites": [["Ni", "3a", 0, 0, 0], ["Pd", "3a", 0, 0, 0.1946], ["Pd", "3a", 0, 0, 0.499], ["Pd", "3a", 0, 0, 0.6928], ["Se", "9b", 0.0044, 0.7037, 0.093], ["Se", "9b", 0.0145, 0.3608, 0.2643]], "relaxed_in": "r²SCAN", "starting_structure": "a calculated one from the Alexandria database"}, "values": {"plasma_frequency_eV": 2.57, "rms_fermi_velocity_1e5_m_per_s": 3.29, "resistivity_times_mean_free_path_1e-16_ohm_m2": 26.2, "lowest_plasma_frequency_eV": 2.52, "highest_plasma_frequency_eV": 2.59, "resistivity_times_mean_free_path_along_best_axis_1e-16_ohm_m2": 25.3, "resistivity_times_mean_free_path_along_worst_axis_1e-16_ohm_m2": 28.3}, "ground_state": {"method": "r²SCAN", "program": "dft", "energy_above_hull_meV_per_atom": 60, "magnetic_order": "antiferromagnetic", "kind_of_order_is_decided_in_this_method": false}, "notes_on_the_results": {"notes": ["The plasma frequency is 2.59 eV in the ab plane and 2.52 along c, with a root mean square of 2.57. On their own k-mesh, these sums have 0.46 states per eV and atom at the Fermi level.", "The resistivity times λ is 25.3 × 10⁻¹⁶ Ω m² in the ab plane and 28.3 along c, with a harmonic mean of 26.2.", "A check of the slopes at some points suggests that the interpolation makes the plasma frequency about 3% too low.", "The remaining notes are on the crystal's structure and ground state.", "The magnetic order is undecided, since the lowest states are too close to rank with confidence. DFT often gives a metal weak moments that the real one lacks, so this one's may not be real."]}, "run_times": {"this_property": ["r²SCAN single point with band energies, 69 runs (20 atoms, 256 k-points, spin-polarised): from 3.2 min to 7.8 min (both of those: bands at 378 k-points) on 16 vCPUs (AMD EPYC), summing to 6.2 h.", "BoltzTraP2, band interpolation and Boltzmann transport, 4 runs (20 atoms, 18 bands): from 3 s (114 irreducible k-points) to 20 s (2,202 irreducible k-points) on 4 vCPUs (Intel Xeon), summing to 32 s.", "BoltzTraP2, band interpolation and Boltzmann transport, 2 runs (20 atoms, 18 bands): 2.2 min (6,276 irreducible k-points) and 9.5 min (13,610 irreducible k-points) on 32 vCPUs.", "Together these used 105 vCPU-hours."]}}